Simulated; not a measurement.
{"formula": "Fr2TbAgBr6", "space_group": "Fm-3m", "property": "refractive index and optical absorption", "method": {"name": "r²SCAN+rVV10 by independent particles, moved to HSE06's gap, without excitons, local fields, phonons or spin–orbit coupling", "program": "our DFT code", "known_error": "We have no test with 4f electrons held in the core, and in our tests on 54 other crystals with direct gaps over 1.2 eV, it missed the refractive index measured below the gap by 3% on average."}, "notes": ["The 4f electrons of Tb are held in the core, so every transition from or to them is missing, and the real crystal can absorb light below these onsets.", "The onsets rest on HSE06's gap, which is too narrow in such halides, and leave out excitons, which lower a real edge and so take back part of that error. In our tests on five, that gap lay from 1.5 eV under the measured edge of absorption to 0.3 above it.", "The remaining notes are on the crystal's structure and ground state.", "Nearly all the compounds of Fr from which the hull is built are copies of like elements' compounds, so a missing competing phase is likelier than usual.", "Tb is calculated as trivalent, with its 4f electrons held in the core, so their moment and levels are left out. Its PAW file is pslibrary's, regenerated with an added f projector that was set by agreement with VASP.", "r²SCAN+rVV10 puts Cu's and Ag's filled d levels too high, so such a compound's gap is typically 1 to 2 eV too narrow, and can close.", "The ground state's values with spin–orbit coupling are our DFT code's without it, plus the changes that VASP finds in r²SCAN, since our DFT code can't add it with our PAW files that hold 4f electrons in the core."], "caution": "Some of these results are doubtful; see the notes after them.", "values": {"refractive_index_at_long_wavelengths": 1.86, "electronic_permittivity": 3.48, "refractive_index_at_589_nm": 1.91, "abbe_number": 29, "onset_of_direct_absorption_at_1_per_μm_eV": 5.05, "onset_above_band_gap_eV": 0.53, "onset_of_direct_absorption_at_10_per_μm_eV": 5.14, "direct_absorption_at_589_nm_per_μm": 0, "efficiency_of_an_ideal_solar_cell_0.5_μm_thick_by_direct_absorption_percent": 0.0}, "structure": {"cell": {"a": 11.207}, "sites": [["Fr", "8c", 0.25, 0.25, 0.25], ["Ag", "4a", 0, 0, 0], ["Tb", "4b", 0.5, 0.5, 0.5], ["Br", "24e", 0.2517, 0, 0]], "relaxed_in": "r²SCAN+rVV10", "starting_structure": "a guess, made by putting other elements into another crystal's structure, with its cell estimated from like compounds, by learned potentials and a fit to DFT's volumes"}, "ground_state": {"method": "r²SCAN+rVV10", "program": "our DFT code", "energy_above_hull_meV_per_atom": 0, "magnetic_order_without_4f_moments": "none"}, "notes_on_the_results": {"notes": ["Every transition is moved up by 0.84 eV, which makes the least direct gap 5.05 eV, as in HSE06. The band gap in HSE06 is 4.52 eV, and without phonons nothing is absorbed between the two.", "The transition across r²SCAN+rVV10's least direct gap, at L, is allowed: its Kane energy 2|p|²/m is 1.26 eV, as a mean over polarisations. That is summed over the 2 transitions within about 0.03 eV of the lowest. Another strong transition lies only 0.14 eV higher, and isn't counted.", "Up to 12 eV, the mean ε₂, smoothed by 0.1 eV, has peaks of 1.9 at 5.3 eV, 6.5 at 6.4 eV and 4.4 at 8.1 eV.", "Spin–orbit coupling, which is left out, narrows the least direct gap by an estimated 0.14 eV, and may move the onsets by as much."]}, "run_times": {"this_property": ["Our DFT code, HSE06 single point with band energies (10 atoms, 16 k-points, bands at 2 k-points): 1.8 min on 16 vCPUs (Intel Xeon).", "Our DFT code, r²SCAN+rVV10 single point with independent-particle optics, 2 runs (10 atoms, 4×4×4 k-mesh): 39 s (1 k-point for the optics, 34 empty bands) and 4.0 min (66 empty bands, k·p interpolation between the k-points) on 4 vCPUs (Intel Xeon).", "Together these used 48 vCPU-minutes."]}}